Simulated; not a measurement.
{"formula": "YPd3", "space_group": "Pm-3m", "property": "relaxed structure and ground state", "method": {"name": "r²SCAN", "program": "ABINIT 10.8.3", "in_general": "The crystal is relaxed with density functional theory in ABINIT, a plane-wave PAW code, using r²SCAN, a meta-GGA functional, with spin. DFT starts from a learned potential's guess (PET-MAD or PET-OMat) where that lies near the starting structure, and from the starting structure too where the guess goes far. A few collinear magnetic orders are tried wherever a moment survives, and the relaxation keeps the starting symmetry unless such an order lowers it. All this is at 0 K, for perfectly ordered crystals, without zero-point energy, spin–orbit coupling, a Hubbard U or long-range dispersion forces. ABINIT's PAW files are the JTH set, which was made with PBE."}, "structure": {"cell": {"a": 4.102}, "sites": [["Y", "1a", 0, 0, 0], ["Pd", "3c", 0, 0.5, 0.5]], "relaxed_in": "r²SCAN", "starting_structure": "a measured one from the Crystallography Open Database", "before_relaxation": {"space_group": "Pm-3m", "cell": {"a": 4.068}, "sites": [["Y", "1a", 0, 0, 0], ["Pd", "3c", 0, 0.5, 0.5]]}}, "values": {"volume_Å3_per_atom": 17.26, "density_g_per_cm3": 9.82, "formation_energy_eV_per_atom": -0.888, "band_gap_eV": 0.0, "magnetic_order": "none"}, "measured": ["Measured at an unlisted temperature: a = 4.068 Å (Loebich and Raub, Journal of the Less-Common Metals 30, 47, 1973; COD 1522384). The relaxed volume is 2.5% larger."], "notes_on_the_results": {"notes": ["Relaxed YPd₃: space group Pm-3m, 4 atoms in the primitive cell, 17.26 Å³ per atom, 9.82 g/cm³", "Neighbours: Y has 12 Pd at 2.90 Å [cuboctahedron]. Pd has 4 Y at 2.90 Å and 8 Pd at 2.90 Å [cuboctahedron].", "Formation energy: −0.888 eV per atom, from hcp Y (space group P6_3/mmc, ferromagnetic in r²SCAN, unlike the real metal; the moments lower it by about 40 meV per atom) and fcc Pd (space group Fm-3m, ferromagnetic in r²SCAN, unlike the real metal; the moments lower it by about 10 meV per atom).", "Magnetism: no moments. No lower state came from starting with parallel spins.", "Band gap (r²SCAN): none, so it is a metal. The density of states at the Fermi level, averaged over about 0.1 eV, is 0.28 per eV per atom."]}, "run_times": {"this_calculation": ["ABINIT, r²SCAN single point, 3 runs (4 atoms, light settings): from 54 s (500 k-points) to 2.1 min (500 k-points, spin-polarised) on 16 vCPUs (AMD EPYC), summing to 4.1 min.", "The learned potential PET-OMat, finite-difference Hessian to precondition DFT's relaxation, 2 runs (4 atoms): 8 to 10 s each on 4 vCPUs (AMD EPYC).", "ABINIT, r²SCAN relaxation, 2 runs (4 atoms): 81 s (250 k-points, 2 steps) and 1.8 min (1,458 k-points, 1 step) on 16 vCPUs (AMD EPYC).", "ABINIT, r²SCAN single point with band energies (4 atoms, 686 k-points, bands at 78 k-points): 98 s on 16 vCPUs (AMD EPYC).", "Together these used 2.4 vCPU-hours."]}}